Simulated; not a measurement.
{"formula": "SrSO4", "space_group": "Pnma", "property": "point defect", "of": {"defect": "interstitial Li"}, "method": {"name": "r²SCAN supercell at one k-point, searched from several starting structures in PBEsol, corrected for its size, and set against HSE06's band edges", "program": "VASP 6.6.1, with our DFT code for the band edges and the permittivity, and pydefect 0.10.1 for the correction"}, "notes": ["Charges from +1 to −3 were calculated, in a supercell of 96 atoms whose images lie 10.8 Å apart. There, at one mean-value k-point, away from Γ, VASP relaxed eleven defect structures with PBEsol, and then, with r²SCAN, the best at each charge that the defect held. A relaxation stops, often at its first step in the second functional, once it is predicted to gain under 4 meV more in the first or 8 meV in the second, and that gain is counted. One that runs out of steps may have up to 50 meV left. The size correction (after Kumagai and Oba) uses a static permittivity of 8 to 38 by axis.", "Only its likeliest places were calculated, so a lower one may have been missed. Only the nearest neighbours are listed, so longer bonds may be left out. HSE06 often makes so wide a gap too narrow, by a few tenths of an eV or, in the widest, by over 2 eV, so levels may lie further from one edge or both than is given, and one just inside the true gap may be missed. The edges' error also passes into the formation energies of charged states, and of those with a shallow or localised carrier.", "The remaining notes are on the crystal's structure and ground state.", "The gap in r²SCAN is typically 20 to 30% too narrow, by our tests."], "caution": "Some of these results are doubtful; see the notes after them.", "values": {"host_band_gap_eV": 8.09, "stable_charges": [1, 0], "further_charges_may_be_stable": true, "transition_levels": [{"charges": "+1/0", "above_valence_band_eV": null, "below_conduction_band_eV": null}], "formation_energy_with_fermi_level_at_valence_band_top_eV": {"+1": -3.28, "0": null}, "formation_energy_with_fermi_level_in_mid_gap_eV": 0.77, "growth_for_these_energies": {"favours_the_defect": "most", "chemical_potentials_from_elements_at_0_K_eV": {"Li": -1.77}, "in_equilibrium_with": ["solid Li₂O from the Materials Project", "solid SrS from the Materials Project"]}, "unpaired_electrons": {"+1": 0, "0": 1}}, "structure": {"cell": {"a": 8.361, "b": 5.353, "c": 6.883}, "sites": [["Sr", "4c", 0.1838, 0.25, 0.1572], ["S", "4c", 0.0629, 0.25, 0.6842], ["O", "4c", 0.1952, 0.25, 0.542], ["O", "4c", 0.4057, 0.25, 0.9095], ["O", "8d", 0.0781, 0.0249, 0.8104]], "relaxed_in": "r²SCAN", "starting_structure": "a measured one from the Crystallography Open Database"}, "ground_state": {"method": "r²SCAN", "program": "our DFT code", "energy_above_hull_meV_per_atom": 0, "magnetic_order": "none"}, "notes_on_the_results": {"notes": ["Aligned by the mean electrostatic potential, HSE06's valence-band top lies 0.84 eV below r²SCAN's, and its conduction-band bottom 0.30 eV above r²SCAN's, whose gap is 6.96 eV with the supercell's settings. Unless it is said below, a deep level stays put while those edges move, so its depth changes by that edge's shift.", "At a charge of +1, it has 5 O at 1.83 to 2.14 Å. At a charge of −3, it has 4 O at 1.87 to 1.98 Å, and 2 O atoms have moved 0.9 to 1.1 Å off their sites. At a charge of 0 the defect has the localised electron. 31% of its orbital is on one O, with 27% on another O and 26% on one S nearby. The first O's bond to S, of 1.50 Å, lengthens by 0.25 Å, its bond to Li, of 2.13 Å, shortens by 0.23 Å, and its 3 bonds to Sr, of 2.70 to 3.13 Å, change by between −0.35 and +0.03 Å. The O moves 0.37 Å relative to those neighbours.", "At a charge of −1 it or the atoms near it can rearrange, but the best such structure that was found misses being stable by 0.66 eV where it comes nearest: it has 4 O at 1.74 to 1.99 Å, and 2 O atoms have moved 0.7 to 0.8 Å off their sites.", "From its element at 0 K, whatever else that would form, it costs 1.77 eV less.", "The following capture's numbers are only for information, and aren't settled, since the energy of one of its two charges isn't. At a charge of 0 the defect can capture a hole from the valence-band top, which frees 5.51 eV. The atoms then move, by 5.1 amu^½ Å in mass-weighted distance, and give 3.66 eV to phonons, so the emission peaks at 1.85 eV. Of that relaxation, 0.49 eV is the correction for the cell's size, mostly for the ions' polarisation beyond it. The motion and its forces are only those within the cell. By the forces that set off that motion, the phonons' mean energy is 56 meV, and so the Huang–Rhys factor is 66. That makes the band 1.07 eV wide at half its height in the cold, and 1.20 eV at 300 K. The two states' parabolas cross 0.23 eV up, which is the classical barrier to capture without light. Any error in HSE06's gap passes into these energies.", "At a charge of −3 the defect has more electrons than its kind usually holds. The extra electrons may be trapped on the host's atoms beside it, and no run shows whether they would be lower if trapped far away.", "At a charge of 0 the electron is loosely trapped. In our tests such ones came out up to 1.1 eV deeper than in HSE06, so that charge's energy and levels aren't settled. A charge more negative than 0 would be unusual for this defect, and isn't counted. Whether a charge more negative than 0 is stable isn't known, since that turns on an energy that this method can't give.", "These numbers aren't settled, and are only for information. With the Fermi level at the valence-band top, the formation energy came out at 2.23 eV at a charge of 0, 8.92 eV at −1, 15.03 eV at −2 and 20.31 eV at −3. A localised carrier's energy is from an orbital of the distorted cell without it, and moves with its band edge from r²SCAN to HSE06. Counted from the valence-band top, the runs put the level (+1/0) at 5.51 eV and the level (0/−3) at 6.03 eV.", "O₂ is taken as no richer than at 1000 K and 1 bar, and all else is at 0 K. With the Fermi level less than 3.28 eV above the valence-band top its energy is below zero, so it would form until it had pushed the Fermi level back.", "Another form of this crystal is 2 meV per atom lower, so this one may be unstable to a distortion that this supercell can't hold."], "on_the_method": {"known_error": "This sort of defect wasn't checked systematically, but donors' levels deeper than 0.1 eV were 0.4 eV from measured ones on average, and anion vacancies' 0.6 eV; formation energies were 0.5 eV off for Schottky and Frenkel pairs, nearly all in halides, and a like calculation of neutral oxygen vacancies was 0.8 eV off."}}, "run_times": {"this_property": ["Our DFT code, r²SCAN single point (24 atoms, 36 k-points): 10 s on 4 vCPUs (AMD EPYC).", "Our DFT code, HSE06 single point with band energies (24 atoms, 24 k-points, bands at 3 k-points): 70 s on 16 vCPUs (AMD EPYC).", "Our DFT code, r²SCAN single point with band energies (24 atoms, 90 k-points, bands at 4 k-points): 19 s on 4 vCPUs (AMD EPYC).", "Our DFT code, r²SCAN DFPT Γ-point phonons, permittivity and Born charges with their ground state (24 atoms, 36 k-points, further k-points of its own for the field's response): 47 s on 16 vCPUs (AMD EPYC).", "pydefect, finite-size charge corrections, 21 runs: 2 to 4 s each on 4 vCPUs (AMD EPYC), summing to 60 s.", "Its runs, timed or not, include those on the perfect crystal, and any on an element, but not those behind its hull of competing phases."]}}